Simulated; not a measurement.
{"formula": "Nd5Sb3", "space_group": "P6_3/mcm", "property": "phonon-limited electrical resistivity", "method": {"name": "Harmonic phonons and their coupling to the electrons by linear response in r²SCAN, without spin–orbit coupling, and then the Boltzmann equation, whose result our own script scales to the converged plasma energy", "program": "our DFT code", "known_error": "In our tests it gave 0.35 to 1.6 times the measured resistivities of 37 compounds, and typically 0.85 times, but no crystal in those tests has 4f moments."}, "notes": ["The mesh of phonons stands for a supercell 13 Å wide. The electrons' smearing of 0.4 eV, with which the phonons were calculated, can hide a weak charge-density wave. For the sums over the Fermi surface, the phonons and their coupling were interpolated onto a much denser mesh.", "The resistivity that is given without an axis is the inverse of the conductivity's mean over directions, the mean free path is a mean too, and the plasma energy a root mean square.", "The 4f moments of Nd, which would scatter the carriers too, are left out.", "In our tests on 20 superconductors, λ in r²SCAN was typically 1.5 times the value inferred from experiment.", "The remaining notes are on the crystal's structure and ground state.", "Nd is calculated as trivalent, with its 4f electrons held in the core, so their moment and levels are left out. Its PAW file is pslibrary's, regenerated with an added f projector that was set by agreement with VASP.", "The ground state's values with spin–orbit coupling are our DFT code's without it, plus the changes that VASP finds in r²SCAN, since our DFT code can't add it with our PAW files that hold 4f electrons in the core."], "caution": "Some of these results are doubtful; see the notes after them.", "structure": {"cell": {"a": 9.304, "c": 6.471}, "sites": [["Nd", "4d", "1/3", "2/3", 0], ["Nd", "6g", 0.2509, 0, 0.25], ["Sb", "6g", 0.6151, 0, 0.25]], "relaxed_in": "r²SCAN+rVV10", "starting_structure": "a calculated one from the Materials Project"}, "values": {"resistivity_300K_microohm_cm": 71, "resistivity_by_axis_300K_microohm_cm": {"a": 120, "c": 40}, "resistivity_rise_300K_percent_per_K": 0.34, "resistivity_77K_microohm_cm": 14, "resistivity_of_8nm_wire_along_best_of_three_axes_300K_microohm_cm": 47, "current_weighted_mean_free_path_300K_nm": 3.5, "drude_lifetime_300K_fs": 8.9, "electronic_thermal_conductivity_by_wiedemann_franz_300K_W_per_m_K": 10, "plasma_energy_eV": 2.8, "plasma_energy_by_axis_eV": {"a": 2.1, "c": 3.8}, "root_mean_square_fermi_speed_1e6_m_per_s": 0.32, "states_of_both_spins_at_fermi_level_per_eV_per_atom": 0.88, "electron_phonon_coupling_lambda": 0.43, "transport_electron_phonon_coupling": 0.48, "phonon_energy_below_which_half_of_the_transport_coupling_lies_meV": 10, "phonon_energy_below_which_half_of_the_resistivity_at_77K_lies_meV": 10}, "ground_state": {"method": "r²SCAN+rVV10", "program": "our DFT code", "energy_above_hull_meV_per_atom": 0, "magnetic_order_without_4f_moments": "none"}, "notes_on_the_results": {"notes": ["The values aren't for the structure given, but for the one to which it relaxes again in r²SCAN without dispersion forces, where its volume is 1.5% larger.", "The density of states is averaged over much less than 0.1 eV, and a mean over that range differs from it.", "In μΩ cm, the resistivity is 1207 times the transport coupling, λ_tr, over the square of the plasma energy in eV, times 0.98 for how fully 300 K excites the phonons, and times 0.96 for the rest: the current favours the states that scatter least, and the bands change within kT of the Fermi level. The rise with temperature and the value at 77 K are by Ziman's formula, which at 77 K lay 10 to 80% above the full Boltzmann equation in our tests.", "The wire is a square one along c, the best of three directions at right angles, whose walls scatter every electron diffusely. Wires in other directions may differ: in our two tests on cubic metals, they gave up to 7% more in NiAl, and about twice as much in ReO₃.", "The mean free path isn't scaled to the converged plasma energy, and its convergence with the mesh for the Fermi surface wasn't checked. With an eighth of the points on the mesh for the Fermi surface, the resistivity comes out within 1%, and the wire's differs by 1%. The full mesh's density of states is within 3% of the converged one. The phonons' own mesh wasn't refined.", "The remaining notes are on the crystal's structure and ground state.", "Learned potentials relaxed some other structures of this formula and put them higher, and DFT didn't calculate them, so one may still be lower."]}, "run_times": {"this_property": ["Our DFT code, r²SCAN single point, 2 runs (16 atoms): 15 s (36 k-points) and 40 s (216 k-points) on 4 vCPUs (Intel Xeon).", "Our DFT code, r²SCAN relaxation (16 atoms, 96 k-points, 4 steps): 26 s on 4 vCPUs (AMD EPYC 9R45).", "Our DFT code, r²SCAN DFPT electron–phonon coupling with its ground state, Boltzmann resistivity and Eliashberg equations (16 atoms, 6×6×6 k-mesh, 2×2×2 q-mesh, 14×14×14 fine k- and q-mesh): 53 min on 60 vCPUs (Intel Xeon).", "Together these used 53 vCPU-hours."]}}